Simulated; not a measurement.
{"formula": "Ca5GaAl2", "space_group": "I4/mcm", "property": "relaxed structure and formation energy", "method": {"name": "r²SCAN", "program": "dft", "known_error": "On alloys and other crystals with few anions or none in our tests, it missed measured formation enthalpies by 0.05 eV per atom and volumes by 1.5% on average. Its competing phases and elements may have used any of our builds. Put on one zero, their energies agreed within 0.13 meV per atom in nine of ten, but about one magnetic run in fifty ended in another state."}, "notes": ["A learned potential took the relaxation's first steps, and DFT finished it. No distortion of lower symmetry was looked for, except any that an order of spins or orbitals brings, so the crystal may be unstable against one.", "The hull is built from a list of measured and predicted phases of these elements, in the same method. Most of those were relaxed by a learned potential and then loosely by DFT, which in a few left the potential's cell as it was.", "The states at the Fermi level are averaged over about 0.1 eV.", "A label such as Ca1 counts that element's sites, in the structure's order.", "The formation energy is relative to fcc Ca, α-Ga and fcc Al.", "Our list of phases has no other structure of this formula, so none was compared."], "caution": "Some of these results are doubtful; see the notes after them.", "structure": {"cell": {"a": 8.07, "c": 14.97}, "sites": [["Ca", "4c", 0, 0, 0], ["Ca", "16l", 0.1768, 0.6768, 0.1461], ["Ga", "4a", 0, 0, 0.25], ["Al", "8h", 0.3889, 0.8889, 0]], "relaxed_in": "r²SCAN", "before_relaxation": {"source": "a calculated one from the Alexandria database", "space_group": "I4/mcm", "cell": {"a": 8.028, "c": 15.116}, "sites": [["Ca", "4c", 0, 0, 0], ["Ca", "16l", 0.1754, 0.6754, 0.1469], ["Ga", "4a", 0, 0, 0.25], ["Al", "8h", 0.3869, 0.8869, 0]]}}, "values": {"formation_energy_eV_per_atom": -0.263, "energy_above_hull_meV_per_atom": 46, "cohesive_energy_eV_per_atom": 2.82, "band_gap_eV": 0.0, "states_at_fermi_level_per_eV_per_atom": 0.63, "unenhanced_sommerfeld_coefficient_mJ_per_K2_per_mol_of_atoms": 1.49, "density_g_per_cm3": 2.21, "volume_Å3_per_atom": 30.47, "magnetic_order": "ferromagnetic", "kind_of_order_is_decided_in_this_method": false, "net_moment_μB_per_formula_unit": 0.16, "dimensions_of_bonding": 3, "is_polar": false, "nearest_neighbours_Å": {"Al–Al": 2.53, "Ca–Al": 3.23, "Ca–Ga": 3.36}, "neighbours": {"Ca1": "4 Al at 3.26 Å, 8 Ca at 3.69 Å and 2 Ga at 3.74 Å", "Ca2": "3 Al (2 at 3.23 and 1 at 3.26 Å), 2 Ga at 3.36 Å and 4 Ca (1 at 3.53, 2 at 3.69 and 1 at 4.04 Å)", "Ga": "10 Ca (8 at 3.36 and 2 at 3.74 Å)", "Al": "1 Al at 2.53 Å and 8 Ca (4 at 3.23 and 4 at 3.26 Å)"}, "lowest_mixture_of_other_formulas": [{"formula": "Ca28Ga11", "space_group": "Imm2", "share_of_atoms": 0.443, "formation_energy_eV_per_atom": -0.362, "structure_is_from": "the Materials Project"}, {"formula": "Ca4Al5", "space_group": "P6_3/mmc", "share_of_atoms": 0.347, "formation_energy_eV_per_atom": -0.315, "structure_is_by_analogy": true}, {"formula": "Ca8Al3", "space_group": "P-1", "share_of_atoms": 0.21, "formation_energy_eV_per_atom": -0.185, "structure_is_from": "the Materials Project"}], "energy_above_that_mixture_meV_per_atom": 46}, "notes_on_the_results": {"notes": ["The magnetic order is undecided, since no order with opposed spins was tried. DFT often gives a metal weak moments that the real one lacks, so this one's may not be real."]}, "run_times": {"relaxation_and_ground_state": ["The learned potential PET-MAD, first guess at the structure, which DFT may not use (16 atoms): 18 s on 4 vCPUs (AMD EPYC).", "r²SCAN single point, 4 runs (16 atoms): from 10 s (75 k-points, light settings) to 33 s (75 k-points, spin-polarised, light settings) on 4 vCPUs (AMD EPYC), summing to 92 s.", "r²SCAN single point, 2 runs (16 atoms, 200 k-points): 10 s and 24 s (spin-polarised) on 16 vCPUs (AMD EPYC).", "r²SCAN relaxation (16 atoms, 75 k-points, spin-polarised, 5 steps): 26 s on 16 vCPUs (AMD EPYC).", "r²SCAN single point with band energies (16 atoms, 200 k-points, bands at 61 k-points, spin-polarised): 43 s on 16 vCPUs (AMD EPYC).", "Together these used 35 vCPU-minutes."]}}